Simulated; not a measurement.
{"formula": "Y4Sn2Sb", "space_group": "I-42d", "property": "electric field gradients and quadrupole couplings", "method": {"name": "r²SCAN", "program": "dft", "known_error": "In our tests on 74 crystals, none a known magnet or with a U, 83 quadrupole couplings lay typically 10% from the measured ones, but small ones can be far off, and in four salts with nearly degenerate d orbitals Fe's Mössbauer splittings were mostly 1.6 to 3 times too large."}, "notes": ["The gradients are for atoms at rest. Vzz is the tensor's principal value of largest size. A coupling is the size of eQVzz/h, for the isotope's tabulated quadrupole moment Q (Stone, IAEA, INDC(NDS)-0833, 2021).", "Spin–orbit coupling is left out, which can move the gradients at and beside Sn and Sb. In our tests it moved some heavy elements' by next to nothing, and Bi's in Bi₂Se₃ by over half.", "The gradients are those of the magnetic state, whose order, uneven filling of the orbitals or slight distortion can give a site a gradient or an asymmetry that the structure's symmetry forbids. Where it makes a site's atoms differ, the largest is given. An NQR line leaves out the hyperfine field of that order, which would split it."], "caution": "Some of these results are doubtful; see the notes after them.", "structure": {"cell": {"a": 9.266, "c": 9.275}, "sites": [["Y", "16e", 0.0718, 0.1793, 0.305], ["Sn", "8d", 0.374, 0.25, 0.125], ["Sb", "4a", 0, 0, 0]], "relaxed_in": "r²SCAN", "starting_structure": "a calculated one from the Alexandria database"}, "values": {"sites": {"Y": {"Vzz_1e21_V_per_m2": -1.37, "asymmetry": 0.74}, "Sn": {"Vzz_1e21_V_per_m2": 6.41, "asymmetry": 0.14}, "Sb": {"Vzz_1e21_V_per_m2": 9.53, "asymmetry": 0.0, "Vzz_axis": "along c", "isotope": "121Sb", "quadrupole_coupling_size_MHz": 125, "highest_NQR_line_MHz": 37.5}}}, "ground_state": {"method": "r²SCAN", "program": "dft", "energy_above_hull_meV_per_atom": 39, "magnetic_order": "ferromagnetic"}, "notes_on_the_results": {"notes": ["By Löwdin's projections, Sb's p orbital along the axis of Vzz holds 1.27 electrons, and the two across it 1.32 each on average. These counts move charge from anions to cations, so they compare only between sites with like neighbours, and to about 0.03 electron. In our tests an imbalance of under 0.2 electron followed the gradient poorly.", "At Y and Sn, a coarser mesh of k-points may change the gradient by up to a quarter, or by 0.04 × 10²¹ V/m² where it is small.", "The remaining notes are on the crystal's structure and ground state.", "DFT often gives a metal weak moments that the real one lacks, so this one's may not be real."]}, "run_times": {"this_property": ["r²SCAN single point with electric field gradients, 2 runs (14 atoms, spin-polarised): 43 s (6×6×6 k-mesh) and 2.2 min (8×8×8 k-mesh) on 16 vCPUs.", "r²SCAN single point (14 atoms, 6×6×6 k-mesh, spin-polarised): 42 s on 16 vCPUs (AMD EPYC).", "Together these used 58 vCPU-minutes."]}}